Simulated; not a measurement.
{"formula": "Cu3Al2", "space_group": "R-3m", "property": "relaxed structure and formation energy", "method": {"name": "r²SCAN", "program": "dft", "known_error": "On alloys and other crystals with few anions or none in our tests, it missed measured formation enthalpies by 0.05 eV per atom and volumes by 1.5% on average. Its competing phases and elements may have used any of our builds. Put on one zero, their energies agreed within 0.13 meV per atom in nine of ten, but about one magnetic run in fifty ended in another state."}, "notes": ["The hull is built from a list of measured and predicted phases of these elements, in the same method. Most of those were relaxed by a learned potential and then loosely by DFT, which in a few left the potential's cell as it was.", "In our tests the cohesive energies of 22 transition metals missed by 0.4 eV per atom on average, and a compound carries its elements' errors in proportion.", "The states at the Fermi level are averaged over about 0.1 eV.", "A label such as Cu1 counts that element's sites, in the structure's order.", "The formation energy is relative to fcc Cu and fcc Al."], "values": {"formation_energy_eV_per_atom": -0.195, "energy_above_hull_meV_per_atom": 39, "cohesive_energy_eV_per_atom": 3.97, "band_gap_eV": 0.0, "states_at_fermi_level_per_eV_per_atom": 0.16, "unenhanced_sommerfeld_coefficient_mJ_per_K2_per_mol_of_atoms": 0.38, "density_g_per_cm3": 6.45, "volume_Å3_per_atom": 12.59, "magnetic_order": "none", "dimensions_of_bonding": 3, "is_polar": false, "nearest_neighbours_Å": {"Cu–Cu": 2.51, "Cu–Al": 2.52}, "neighbours": {"Cu1": "6 Al at 2.52 Å and 8 Cu (2 at 2.53 and 6 at 2.95 Å)", "Cu2": "7 Cu (3 at 2.51, 1 at 2.53 and 3 at 2.95 Å) and 7 Al (4 at 2.55 and 3 at 2.94 Å)", "Al": "10 Cu (3 at 2.52, 4 at 2.55 and 3 at 2.94 Å) and 4 Al (1 at 2.65 and 3 at 2.88 Å)"}, "lowest_mixture_of_other_formulas": [{"formula": "Cu9Al4", "space_group": "P-43m", "share_of_atoms": 0.52, "formation_energy_eV_per_atom": -0.23, "structure_is_from": "the Materials Project"}, {"formula": "CuAl", "space_group": "C2/m", "share_of_atoms": 0.48, "formation_energy_eV_per_atom": -0.238, "structure_is_from": "the Materials Project"}], "energy_above_that_mixture_meV_per_atom": 39}, "measured": ["Measured on Cu3Al2 (δ): band gap 0 eV (metallic, no gap).", "Measured on Cu3Al2 (δ): density 6.25 g/cm³.", "Measured on Cu3Al2 (phase not stated): formation enthalpy -26.2 kcal/mol (298 K).", "Measured on Cu3Al2 (phase not stated): formation enthalpy -0.227 eV/atom (298 K)."], "structure": {"cell": {"a": 4.124, "c": 12.819}, "sites": [["Cu", "3a", 0, 0, 0], ["Cu", "6c", 0, 0, 0.1977], ["Al", "6c", 0, 0, 0.3968]], "relaxed_in": "r²SCAN", "before_relaxation": {"source": "a calculated one from the Open Quantum Materials Database", "space_group": "C2/m", "cell": {"a": 7.003, "b": 4.267, "c": 4.731, "beta": 114.46}, "sites": [["Cu", "2a", 0, 0, 0], ["Cu", "4i", 0.2009, 0, 0.5957], ["Al", "4i", 0.3927, 0, 0.1919]]}}, "notes_on_the_results": {"notes": ["DFT reaches this structure both by itself and after a learned potential has taken the relaxation's first steps. No distortion of lower symmetry was looked for, except any that an order of spins or orbitals brings, so the crystal may be unstable against one.", "The crystal's relaxation began in space group C2/m with 5 atoms in the primitive cell, and ended within 0.03 Å of the higher symmetry of space group R-3m.", "Another structure of this formula, one from OQMD in space group C2/m, lies 1 meV per atom above the crystal, which counts as a tie, and has nearly the same volume.", "No lower state came from starting with parallel spins."]}, "run_times": {"relaxation_and_ground_state": ["The learned potential PET-MAD, first guess at the structure, which DFT may not use (5 atoms): 9 s on 4 vCPUs (Intel Xeon).", "r²SCAN single point, 5 runs (5 atoms): from 5 s (480 k-points, light settings) to 19 s (480 k-points, spin-polarised, light settings) on 4 vCPUs, summing to 53 s.", "r²SCAN relaxation, 6 runs (5 atoms): from 6 s (576 k-points, 5 steps) to 61 s (1,440 k-points, 8 steps) on 4 vCPUs, summing to 2.0 min.", "r²SCAN single point with band energies (5 atoms, 720 k-points, bands at 926 k-points): 26 s on 4 vCPUs (Intel Xeon 6975P-C).", "Together these used 14 vCPU-minutes."]}}